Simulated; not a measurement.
{"formula": "Lu(OH)2Cl", "space_group": "Pnma", "property": "Bader charges", "method": {"name": "r²SCAN+rVV10, with Bader's analysis of the density", "program": "our DFT code", "known_error": "In our tests on over 100 crystals, our DFT code's and VASP's mean charges of an element differed by 0.01 e in the median, and by about 0.3 e at most, in perchlorates, where our DFT code's match a calculation with all the electrons."}, "notes": ["A Bader charge is not an oxidation state: in a salt it's usually smaller, and in an alloy it also counts how the atoms share the space.", "Our own script averages the atoms' charges, and gives any maximum of the density on a bond between two like atoms of a non-metal or metalloid to those atoms.", "The remaining notes are on the crystal's structure and ground state.", "The gap in r²SCAN+rVV10 is typically 20 to 30% too narrow, by our tests."], "values": {"mean_charges_e": {"Lu": 2.25, "O": -1.33, "H": 0.59, "Cl": -0.77}, "mean_basin_volumes_Å3": {"Lu": 11.9, "O": 12.8, "H": 2.1, "Cl": 25.7}}, "structure": {"cell": {"a": 12.556, "b": 3.493, "c": 6.138}, "sites": [["Lu", "4c", 0.0537, 0.25, 0.2498], ["O", "4c", 0.0468, 0.25, 0.6306], ["O", "4c", 0.4197, 0.25, 0.5002], ["H", "4c", 0.1181, 0.25, 0.6919], ["H", "4c", 0.3465, 0.25, 0.4508], ["Cl", "4c", 0.2875, 0.25, 0.8877]], "relaxed_in": "r²SCAN+rVV10", "starting_structure": "a measured one from the Crystallography Open Database"}, "ground_state": {"method": "r²SCAN+rVV10", "program": "our DFT code", "energy_above_hull_meV_per_atom": 0, "magnetic_order": "none"}, "run_times": {"this_property": ["Our DFT code, r²SCAN+rVV10 single point with Bader charges (24 atoms, 162 k-points): 13 s on 16 vCPUs (AMD EPYC)."]}}